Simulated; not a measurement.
{"formula": "SnN2S2", "space_group": "C2/m", "property": "relaxed structure and formation energy", "method": {"name": "r²SCAN+rVV10", "program": "dft", "known_error": "On layered crystals in our tests, it missed measured formation enthalpies by 0.08 eV per atom and volumes by 1.9% on average. Its competing phases and elements may have used any of our builds. Put on one zero, their energies agreed within 0.13 meV per atom in nine of ten, but about one magnetic run in fifty ended in another state."}, "notes": ["A learned potential took the relaxation's first steps, and DFT finished it. No distortion of lower symmetry was looked for, except any that an order of spins or orbitals brings, so the crystal may be unstable against one.", "The values with spin–orbit coupling rest on a further run, with no atom moved. All the others leave it out.", "The hull is built from a list of measured and predicted phases of these elements, in the same method. Most of those were relaxed by a learned potential and then loosely by DFT, which in a few left the potential's cell as it was.", "Our list of phases has no other structure of this formula, so none was compared.", "The gap in r²SCAN+rVV10 is typically 20 to 30% too narrow, by our tests."], "structure": {"cell": {"a": 6.34, "b": 3.655, "c": 9.993, "beta": 107.83}, "sites": [["Sn", "2a", 0, 0, 0], ["N", "4i", 0.0787, 0, 0.5425], ["S", "4i", 0.4075, 0, 0.1539]], "relaxed_in": "r²SCAN+rVV10", "before_relaxation": {"source": "a calculated one from the Alexandria database", "space_group": "P-1", "cell": {"a": 3.704, "b": 3.705, "c": 11.089, "alpha": 86.55, "beta": 80.85, "gamma": 60.05}, "sites": [["Sn", "1a", 0, 0, 0], ["N", "2i", 0.0782, 0.4091, 0.4563], ["S", "2i", 0.4027, 0.3232, 0.865]]}}, "values": {"formation_energy_eV_per_atom": -0.32, "energy_above_hull_meV_per_atom": 11, "cohesive_energy_eV_per_atom": 4.16, "band_gap_eV": 1.96, "gap_is_direct": false, "least_direct_gap_eV": 2.23, "density_g_per_cm3": 3.18, "volume_Å3_per_atom": 22.04, "magnetic_order": "none", "formation_energy_with_spin_orbit_eV_per_atom": -0.317, "band_gap_with_spin_orbit_eV": 1.96, "least_direct_gap_with_spin_orbit_eV": 2.23, "dimensions_of_bonding": 2, "is_polar": false, "nearest_neighbours_Å": {"N–N": 1.09, "Sn–S": 2.57}, "neighbours": {"Sn": "6 S at 2.57 Å [SnS₆ octahedron]", "N": "1 N at 1.09 Å", "S": "3 Sn at 2.57 Å"}, "shortest_distances_of_other_pairs_Å": {"Sn–Sn": 3.66}, "lowest_mixture_of_other_formulas": [{"formula": "SnS2", "space_group": "P-3m1", "share_of_atoms": 0.6, "formation_energy_eV_per_atom": -0.521, "structure_is_from": "the Materials Project"}, {"formula": "N2", "space_group": "P4_2/mnm", "share_of_atoms": 0.4, "formation_energy_eV_per_atom": -0.047, "structure_is_from": "the Materials Project"}], "energy_above_that_mixture_meV_per_atom": 11}, "notes_on_the_results": {"notes": ["The crystal's relaxation began in space group P-1 with 5 atoms in the primitive cell, and ended within 0.03 Å of the higher symmetry of space group C2/m.", "Through its 6 S, Sn shares edges with 6 Sn. That count leaves out N.", "The strongest bonds, judged by their lengths, form layers and separate N₂ groups, and the shortest contact between those is N–N at 3.15 Å. That joins two of one kind of part, and not parts of different kinds.", "The formation energy is relative to grey Sn, N₂ molecules and orthorhombic S₈.", "No moments survive from a start with parallel spins.", "The band gap is indirect, from a point near k = (0.28, 0, −0.35) to the zone-boundary point k = (0.5, 0.5, 0). The least direct gap lies at the zone-boundary point k = (0.5, 0.5, 0). Here k is in the reciprocal axes of the conventional cell."]}, "run_times": {"relaxation_and_ground_state": ["The learned potential PET-MAD, first guess at the structure, which DFT may not use (5 atoms): 19 s on 4 vCPUs (Intel Xeon).", "r²SCAN+rVV10 single point, 2 runs (5 atoms): 5 s (60 k-points) and 12 s (72 k-points, spin-polarised) on 4 vCPUs (AMD EPYC).", "r²SCAN+rVV10 relaxation (5 atoms, 72 k-points, 9 steps): 12 s on 4 vCPUs (AMD EPYC).", "r²SCAN+rVV10 relaxation, 2 runs (5 atoms): 7 s (112 k-points, 5 steps) and 13 s (360 k-points, 4 steps) on 16 vCPUs (AMD EPYC).", "r²SCAN+rVV10 single point with band energies (5 atoms, 112 k-points, bands at 297 k-points): 10 s on 16 vCPUs (AMD EPYC).", "r²SCAN+rVV10 single point with band energies, 2 runs (5 atoms, 112 k-points): 8 s (bands at 45 k-points) and 9 s (bands at 98 k-points) on 4 vCPUs (AMD EPYC).", "r²SCAN+rVV10+SOC single point with band energies (5 atoms, 60 k-points, bands at 12 k-points): 5 s on 16 vCPUs (AMD EPYC).", "Together these used 14 vCPU-minutes."]}}